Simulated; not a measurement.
{"formula": "Ba2FeNbO6", "space_group": "P-3m1", "property": "band gap and magnetic moments under pressure", "method": {"name": "r²SCAN+U (U = 2.5 eV on Fe), from cells of slightly less and more volume with the shape and atoms relaxed, at 0 K", "program": "dft", "known_error": "In our tests of r²SCAN on nine mostly stiff crystals without moments, the gap's dE/d ln V was on average 1.0 eV from the measured one and its dE/dP 7 meV per GPa, though a soft crystal's error per GPa can be many times that, and those tests say nothing of a magnet's slopes."}, "notes": ["The remaining notes are on the crystal's structure and ground state.", "In our tests on oxides, the gap in r²SCAN with a U missed measured ones by 0.5 eV on average, and was about as often too wide as too narrow.", "r²SCAN+U can choose the wrong magnetic order, or give one to a crystal that really has none."], "caution": "Some of these results are doubtful; see the notes after them.", "structure": {"cell": {"a": 5.809, "c": 14.207}, "sites": [["Ba", "2c", 0, 0, 0.2493], ["Ba", "2d", "1/3", "2/3", 0.0949], ["Ba", "2d", "1/3", "2/3", 0.3978], ["Fe", "1a", 0, 0, 0], ["Fe", "2d", "1/3", "2/3", 0.6498], ["Nb", "1b", 0, 0, 0.5], ["Nb", "2d", "1/3", "2/3", 0.844], ["O", "6i", 0.1625, 0.8375, 0.5804], ["O", "6i", 0.1674, 0.8326, 0.9181], ["O", "6i", 0.4854, 0.5146, 0.7519]], "relaxed_in": "r²SCAN+U (U = 2.5 eV on Fe)", "starting_structure": "a calculated one from the Alexandria database"}, "values": {"gap_slope_with_pressure_meV_per_GPa": null, "gap_slope_with_log_volume_eV": null, "least_direct_gap_slope_with_log_volume_eV": null, "log_moment_slope_with_log_volume": 0.04, "hydrostatic_bulk_modulus_GPa": 143}, "ground_state": {"method": "r²SCAN+U", "program": "dft", "energy_above_hull_meV_per_atom": 22, "band_gap_eV": 2.11, "magnetic_order": "ferrimagnetic", "kind_of_order_is_decided_in_this_method": false}, "notes_on_the_results": {"notes": ["With 2% less and more volume (steps of 0.02 in ln V), and the shape and atoms relaxed, in the same magnetic order, the pressure changes by +3.00 and −2.74 GPa, which is a bulk modulus of 143 GPa. Each 1% of volume changes a by 0.35% and c by 0.31%.", "The r²SCAN+U gap changes by −6 meV when squeezed and by −4 meV when stretched. Those make no single slope. The squeezed side alone gives a dE/d ln V of 0.32 eV and the stretched side −0.20, and neither counts as a result.", "The least direct gap changes by 0 meV when squeezed and by −11 meV when stretched. Those make no single slope. The squeezed side alone gives a dE/d ln V of −0.02 eV and the stretched side −0.56, and neither counts as a result.", "The integral of the spin density's size, which is 0.50 μB per atom, changes by −0.07% when squeezed and by +0.07% when stretched, so d ln m/d ln V is 0.04. The net moment doesn't change.", "The remaining notes are on the crystal's structure and ground state.", "The crystal lies 22 meV per atom above another structure of this formula, one from the Materials Project in space group Fm-3m.", "The magnetic order is undecided, since the lowest states are too close to rank with confidence."]}, "run_times": {"this_property": ["r²SCAN+U relaxation in a fixed cell, 5 runs (30 atoms, 144 k-points, spin-polarised): from 38 s (2 steps) to 96 s (5 steps) on 16 vCPUs, summing to 6.2 min.", "r²SCAN+U single point with band energies, 3 runs (30 atoms, 144 k-points, bands at 20 k-points, spin-polarised): 23 to 42 s each on 16 vCPUs (AMD EPYC), summing to 1.7 min.", "Together these used 2.1 vCPU-hours."]}}